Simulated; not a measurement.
{"pair": "Al–As", "atomic_numbers": [13, 33], "series": ["Short-range repulsion between Al and another atom", "Short-range repulsion between As and another atom"], "about": "The energy of two neutral atoms as they're pushed together, over that of the separate atoms in the same method. It sets how an ion scatters and slows in plasma etching, sputtering and implantation. Each value is that of the lowest electronic state found with the nuclei at rest. A real collision can be too fast to stay in that state, and can eject electrons, and in a solid the neighbours change the last few eV.", "method": "All-electron calculations in PySCF, spin-unrestricted, with scalar relativity (spin-free X2C), Gaussian nuclei, density fitting and no spin–orbit coupling. The basis is Dyall's uncontracted all-electron triple-zeta one, to which we added even-tempered diffuse functions, and d and f functions in its gaps. It has no counterpoise correction. Of the functionals, r²SCAN is the main one, and only ωB97M-V has a term for dispersion.", "search": "At each distance r²SCAN searched the spins and the numbers of filled σ, π, δ and φ orbitals, in the like double-zeta basis, with real orbitals and the symmetry C2v. It moved one electron at a time, tried the neighbouring distances' configurations and orbitals, and tried opposite spins on the two atoms. The other methods ranked up to twelve of its configurations within 2 eV of its lowest, in that basis. Its own lowest few and each of theirs were then run in the triple-zeta basis, where each method gives its lowest. They all start from r²SCAN's orbitals, so they can miss a state that it puts higher or lacks, as where Hartree–Fock would part the two spins further, or slide into another of the same symmetry. No solution's stability was tested, so one may be a saddle point, and too high. For each free atom, up to eight within 2 eV were run in every method. A d-block atom was also run from every high-spin filling of its s and d orbitals, and of their hybrids. Under about 100 eV, Hartree–Fock then made a like search of its own for the pair, and gives the lower of its two results. MP2 and CCSD(T) weren't run on that search's states.", "correlated_methods": "CCSD(T) is unrestricted MP2 in the triple-zeta basis, plus the difference between CCSD(T) and MP2 in the double-zeta one, without its highest empty orbitals. For the pair it's the lowest over the configurations that are lowest in r²SCAN, ωB97M-V or MP2. A run with an amplitude over 0.6 has broken down, and isn't counted, for the pair or for an atom. CCSD(T) also needs the same Hartree–Fock determinant in both bases. So under 100 eV it isn't given where a jump in the difference between their MP2 correlation energies suggests otherwise, as at about 0.2% of points. MP2 and CCSD(T) correlate the outer 34 of the 46 electrons, and are given only at distances where a gap still lies between those and the rest. In MP2 tests of four heavy pairs that freeze shallow shells, that raised the repulsion by up to 4% at 20 to 110 eV, and by up to 16% at a few eV.", "formulas": "ZBL, Kr–C and Molière aren't calculations of this pair. They're the general screened Coulomb formulas that simulators of sputtering and implantation use, with the last two on Firsov's screening length, as in SDTrimSP's manual (Mutzke et al., report IPP 2019-02).", "numerical_checks": "A sample of 89 pairs was searched again, about twice as widely. Atoms with open d shells are the hardest to search, and there is one such atom in 39 of those pairs, and two in 14. Of the sample's 1845 distances, the second search was over 0.05 eV lower at 5 (at worst by 0.08 eV, for Mg–La at 2.2 Å, or 4% of its energy of 2.11 eV), and the first at 4 (at worst by 0.12 eV, for Br–Zr at 2 Å, or 7.1% of its energy of -1.67 eV). At 24 test geometries of 12 pairs, a much finer grid, exact integrals on the same density, and dropping fewer nearly dependent functions each moved r²SCAN's repulsion by at most 0.004 eV, and at most 0.7%.", "lab_check": "This sort of pair hasn't been checked against measurements, which we have only for pairs of noble gases. Pairs of noble gases missed our check against 26 curves of 14 pairs, which were fitted to the scattering of fast beams between 1954 and 1974, and mostly come from one review (Leonas, Sov. Phys. Usp. 15, 266 (1973)). At the middles of those curves, from 0.4 to 78 eV, r²SCAN's closest approach is off by a mean 5.4% (the mark was 5%, the signed mean is +3.7% and the worst 13%), CCSD(T)'s by 5.4% and the ZBL formula's by 9.7%. In its changes between pairs, of a mean 0.61 Å, r²SCAN is off by 21% (the mark was a third), with the right sign in 219 of the 222 over 0.1 Å.", "free_atoms_in_r²SCAN": {"Al": {"spin": 1, "highest_filled_level_eV": -3.33}, "As": {"spin": 3, "highest_filled_level_eV": -6.31}}, "energies_eV": [{"distance_Å": 0.2, "r²SCAN": 8193.4, "LDA": 8177.1, "PBE0": 8190.6, "ωB97M-V": 8194.3, "Hartree–Fock": 8202.1, "MP2": 8196.2, "CCSD(T)": 8196.4, "ZBL": 8060.5, "Kr–C": 8136.0, "Molière": 7872.3}, {"distance_Å": 0.25, "r²SCAN": 5138.2, "LDA": 5125.5, "PBE0": 5136.3, "ωB97M-V": 5139.6, "Hartree–Fock": 5146.1, "MP2": 5140.8, "CCSD(T)": 5140.9, "ZBL": 5014.4, "Kr–C": 5122.2, "Molière": 5042.3}, {"distance_Å": 0.3, "r²SCAN": 3358.9, "LDA": 3347.7, "PBE0": 3357.7, "ωB97M-V": 3359.9, "Hartree–Fock": 3368.2, "MP2": 3360.5, "CCSD(T)": 3361.1, "ZBL": 3298.7, "Kr–C": 3411.1, "Molière": 3446.5}, {"distance_Å": 0.35, "r²SCAN": 2270.8, "LDA": 2261.4, "PBE0": 2269.6, "ωB97M-V": 2271.6, "Hartree–Fock": 2277.4, "MP2": 2272.0, "CCSD(T)": 2272.2, "ZBL": 2261.5, "Kr–C": 2363.5, "Molière": 2466.3}, {"distance_Å": 0.4, "r²SCAN": 1590.6, "LDA": 1582.3, "PBE0": 1589.3, "ωB97M-V": 1591.0, "Hartree–Fock": 1595.4, "MP2": 1591.1, "CCSD(T)": 1591.1, "ZBL": 1601.3, "Kr–C": 1687.3, "Molière": 1824.3}, {"distance_Å": 0.45, "r²SCAN": 1153.8, "LDA": 1146.4, "PBE0": 1152.7, "ωB97M-V": 1154.2, "Hartree–Fock": 1158.3, "MP2": 1154.1, "CCSD(T)": 1154.2, "ZBL": 1163.8, "Kr–C": 1233.4, "Molière": 1382.7}, {"distance_Å": 0.5, "r²SCAN": 862.6, "LDA": 856.0, "PBE0": 861.8, "ωB97M-V": 863.0, "Hartree–Fock": 867.5, "MP2": 863.0, "CCSD(T)": 863.3, "ZBL": 864.2, "Kr–C": 919.5, "Molière": 1067.3}, {"distance_Å": 0.6, "r²SCAN": 500.2, "LDA": 495.0, "PBE0": 500.1, "ωB97M-V": 500.8, "Hartree–Fock": 506.0, "MP2": 500.5, "CCSD(T)": 501.2, "ZBL": 501.4, "Kr–C": 535.7, "Molière": 661.1}, {"distance_Å": 0.7, "r²SCAN": 288.0, "LDA": 284.4, "PBE0": 288.1, "ωB97M-V": 288.5, "Hartree–Fock": 291.9, "MP2": 287.9, "CCSD(T)": 288.4, "ZBL": 306.3, "Kr–C": 328.0, "Molière": 424.2}, {"distance_Å": 0.8, "r²SCAN": 170.6, "LDA": 167.9, "PBE0": 170.9, "ωB97M-V": 171.1, "Hartree–Fock": 173.9, "MP2": 170.5, "CCSD(T)": 170.9, "ZBL": 194.5, "Kr–C": 208.7, "Molière": 278.7}, {"distance_Å": 0.9, "r²SCAN": 105.8, "LDA": 103.6, "PBE0": 106.2, "ωB97M-V": 106.3, "Hartree–Fock": 108.9, "MP2": 105.7, "CCSD(T)": 106.1, "ZBL": 127.2, "Kr–C": 136.8, "Molière": 186.3}, {"distance_Å": 1.0, "r²SCAN": 68.39, "LDA": 66.45, "PBE0": 68.75, "ωB97M-V": 68.76, "Hartree–Fock": 71.41, "MP2": 68.33, "CCSD(T)": 68.71, "ZBL": 85.23, "Kr–C": 91.75, "Molière": 126.1}, {"distance_Å": 1.1, "r²SCAN": 45.4, "LDA": 43.65, "PBE0": 45.74, "ωB97M-V": 45.7, "Hartree–Fock": 48.43, "MP2": 45.38, "CCSD(T)": 45.77, "ZBL": 58.25, "Kr–C": 62.69, "Molière": 86.27}, {"distance_Å": 1.2, "r²SCAN": 30.39, "LDA": 28.77, "PBE0": 30.7, "ωB97M-V": 30.64, "Hartree–Fock": 33.44, "MP2": 30.39, "CCSD(T)": 30.77, "ZBL": 40.5, "Kr–C": 43.45, "Molière": 59.51}, {"distance_Å": 1.3, "r²SCAN": 20.11, "LDA": 18.59, "PBE0": 20.39, "ωB97M-V": 20.34, "Hartree–Fock": 23.14, "MP2": 20.11, "CCSD(T)": 20.48, "ZBL": 28.61, "Kr–C": 30.46, "Molière": 41.34}, {"distance_Å": 1.4, "r²SCAN": 12.88, "LDA": 11.44, "PBE0": 13.14, "ωB97M-V": 13.11, "Hartree–Fock": 15.81, "MP2": 12.87, "CCSD(T)": 13.22, "ZBL": 20.49, "Kr–C": 21.56, "Molière": 28.89}, {"distance_Å": 1.5, "r²SCAN": 7.787, "LDA": 6.43, "PBE0": 8.024, "ωB97M-V": 8.018, "Hartree–Fock": 10.58, "MP2": 7.758, "CCSD(T)": 8.089, "ZBL": 14.87, "Kr–C": 15.37, "Molière": 20.3}, {"distance_Å": 1.6, "r²SCAN": 4.244, "LDA": 2.967, "PBE0": 4.469, "ωB97M-V": 4.484, "Hartree–Fock": 6.914, "MP2": 4.204, "CCSD(T)": 4.509, "ZBL": 10.92, "Kr–C": 11.03, "Molière": 14.32}, {"distance_Å": 1.8, "r²SCAN": 0.299, "LDA": -0.847, "PBE0": 0.508, "ωB97M-V": 0.552, "Hartree–Fock": 2.509, "MP2": 0.249, "CCSD(T)": 0.499, "ZBL": 6.086, "Kr–C": 5.757, "Molière": 7.21}, {"distance_Å": 2.0, "r²SCAN": -1.502, "LDA": -2.212, "PBE0": -1.328, "ωB97M-V": -1.229, "Hartree–Fock": 0.314, "MP2": -1.175, "CCSD(T)": -1.04, "ZBL": 3.524, "Kr–C": 3.052, "Molière": 3.676}, {"distance_Å": 2.2, "r²SCAN": -2.183, "LDA": -2.833, "PBE0": -2.019, "ωB97M-V": -1.927, "Hartree–Fock": -0.441, "MP2": -1.749, "CCSD(T)": -1.741, "ZBL": 2.106, "Kr–C": 1.636, "Molière": 1.893}], "closest_approach": {"about": "The turning point of a head-on collision with that energy in the centre-of-mass frame, by interpolating each method's energies.", "values": [{"energy_eV": 1, "distance_Å": {"r²SCAN": 1.75, "LDA": 1.68, "PBE0": 1.765, "ωB97M-V": 1.767, "Hartree–Fock": 1.914, "MP2": 1.743, "CCSD(T)": 1.761, "ZBL": 2.508, "Kr–C": 2.36, "Molière": 2.395}, "formulas'_errors_in_%_of_r²SCAN's_distance": {"ZBL": 43.3, "Kr–C": 34.8, "Molière": 36.8}, "of_the_methods_but_Hartree–Fock": {"spread_in_%_of_r²SCAN's_distance": 4.9, "against_ZBL": "all stop the atoms closer together"}}, {"energy_eV": 3, "distance_Å": {"r²SCAN": 1.648, "LDA": 1.599, "PBE0": 1.657, "ωB97M-V": 1.658, "Hartree–Fock": 1.77, "MP2": 1.644, "CCSD(T)": 1.657, "ZBL": 2.061, "Kr–C": 2.005, "Molière": 2.061}, "formulas'_errors_in_%_of_r²SCAN's_distance": {"ZBL": 25.1, "Kr–C": 21.7, "Molière": 25.1}, "of_the_methods_but_Hartree–Fock": {"spread_in_%_of_r²SCAN's_distance": 3.6, "against_ZBL": "all stop the atoms closer together"}}, {"energy_eV": 10, "distance_Å": {"r²SCAN": 1.452, "LDA": 1.425, "PBE0": 1.457, "ωB97M-V": 1.457, "Hartree–Fock": 1.514, "MP2": 1.452, "CCSD(T)": 1.459, "ZBL": 1.629, "Kr–C": 1.63, "Molière": 1.704}, "formulas'_errors_in_%_of_r²SCAN's_distance": {"ZBL": 12.2, "Kr–C": 12.2, "Molière": 17.4}, "of_the_methods_but_Hartree–Fock": {"spread_in_%_of_r²SCAN's_distance": 2.3, "against_ZBL": "all stop the atoms closer together"}}, {"energy_eV": 30, "distance_Å": {"r²SCAN": 1.203, "LDA": 1.19, "PBE0": 1.206, "ωB97M-V": 1.205, "Hartree–Fock": 1.23, "MP2": 1.203, "CCSD(T)": 1.206, "ZBL": 1.286, "Kr–C": 1.304, "Molière": 1.389}, "formulas'_errors_in_%_of_r²SCAN's_distance": {"ZBL": 6.9, "Kr–C": 8.4, "Molière": 15.5}, "of_the_methods_but_Hartree–Fock": {"spread_in_%_of_r²SCAN's_distance": 1.4, "against_ZBL": "all stop the atoms closer together"}}, {"energy_eV": 100, "distance_Å": {"r²SCAN": 0.913, "LDA": 0.908, "PBE0": 0.913, "ωB97M-V": 0.914, "Hartree–Fock": 0.919, "MP2": 0.912, "CCSD(T)": 0.913, "ZBL": 0.959, "Kr–C": 0.978, "Molière": 1.061}, "formulas'_errors_in_%_of_r²SCAN's_distance": {"ZBL": 5.1, "Kr–C": 7.2, "Molière": 16.2}, "of_the_methods_but_Hartree–Fock": {"spread_in_%_of_r²SCAN's_distance": 0.6, "against_ZBL": "all stop the atoms closer together"}}, {"energy_eV": 300, "distance_Å": {"r²SCAN": 0.692, "LDA": 0.69, "PBE0": 0.692, "ωB97M-V": 0.693, "Hartree–Fock": 0.695, "MP2": 0.692, "CCSD(T)": 0.693, "ZBL": 0.704, "Kr–C": 0.719, "Molière": 0.782}, "formulas'_errors_in_%_of_r²SCAN's_distance": {"ZBL": 1.7, "Kr–C": 3.9, "Molière": 13.0}, "of_the_methods_but_Hartree–Fock": {"spread_in_%_of_r²SCAN's_distance": 0.4, "against_ZBL": "all stop the atoms closer together"}}, {"energy_eV": 1000, "distance_Å": {"r²SCAN": 0.4742, "LDA": 0.473, "PBE0": 0.474, "ωB97M-V": 0.4743, "Hartree–Fock": 0.475, "MP2": 0.4743, "CCSD(T)": 0.4743, "ZBL": 0.4751, "Kr–C": 0.4854, "Molière": 0.513}, "formulas'_errors_in_%_of_r²SCAN's_distance": {"ZBL": 0.2, "Kr–C": 2.4, "Molière": 8.2}, "of_the_methods_but_Hartree–Fock": {"spread_in_%_of_r²SCAN's_distance": 0.3, "against_ZBL": "all stop the atoms closer together"}}, {"energy_eV": 3000, "distance_Å": {"r²SCAN": 0.314, "LDA": 0.3136, "PBE0": 0.314, "ωB97M-V": 0.3141, "Hartree–Fock": 0.3144, "MP2": 0.3141, "CCSD(T)": 0.3141, "ZBL": 0.3121, "Kr–C": 0.317, "Molière": 0.32}, "formulas'_errors_in_%_of_r²SCAN's_distance": {"ZBL": -0.6, "Kr–C": 0.9, "Molière": 1.9}, "of_the_methods_but_Hartree–Fock": {"spread_in_%_of_r²SCAN's_distance": 0.2, "against_ZBL": "all stop the atoms farther apart"}}]}, "momentum_transfer_cross_section": {"about": "The classical scattering integral of 1 − cos θ over the impact area, at that energy in the centre-of-mass frame, by our own quadrature. A calculated curve counts only where it's positive, so the pair's attraction is left out. The nuclear stopping is the energy that the moving atom loses to one at rest, integrated over the impact area, and so is that area times half its loss in a head-on collision. It's for the elements' mean masses, and leaves out electronic stopping.", "values": [{"energy_eV": 100, "area_Å²": {"r²SCAN": 3.16, "LDA": 3.12, "PBE0": 3.16, "ωB97M-V": 3.16, "Hartree–Fock": 3.22, "MP2": 3.16, "CCSD(T)": 3.16, "ZBL": 3.48, "Kr–C": 3.61, "Molière": 4.2}, "formulas'_errors_in_%_of_r²SCAN's_area": {"ZBL": 10.2, "Kr–C": 14.5, "Molière": 33.2}, "nuclear_stopping": {"Al on As": {"energy_in_the_laboratory_eV": 136, "eV_Å²": {"r²SCAN": 167.0, "ZBL": 184.0}}, "As on Al": {"energy_in_the_laboratory_eV": 378, "eV_Å²": {"r²SCAN": 464.0, "ZBL": 511.0}}}}, {"energy_eV": 300, "area_Å²": {"r²SCAN": 1.83, "LDA": 1.82, "PBE0": 1.83, "ωB97M-V": 1.83, "Hartree–Fock": 1.84, "MP2": 1.83, "CCSD(T)": 1.83, "ZBL": 1.94, "Kr–C": 2.03, "Molière": 2.4}, "formulas'_errors_in_%_of_r²SCAN's_area": {"ZBL": 6.3, "Kr–C": 10.8, "Molière": 31.5}, "nuclear_stopping": {"Al on As": {"energy_in_the_laboratory_eV": 408, "eV_Å²": {"r²SCAN": 290.0, "ZBL": 309.0}}, "As on Al": {"energy_in_the_laboratory_eV": 1133, "eV_Å²": {"r²SCAN": 807.0, "ZBL": 857.0}}}}, {"energy_eV": 1000, "area_Å²": {"r²SCAN": 0.926, "LDA": 0.921, "PBE0": 0.925, "ωB97M-V": 0.926, "Hartree–Fock": 0.93, "MP2": 0.926, "CCSD(T)": 0.926, "ZBL": 0.928, "Kr–C": 0.969, "Molière": 1.12}, "formulas'_errors_in_%_of_r²SCAN's_area": {"ZBL": 0.2, "Kr–C": 4.7, "Molière": 20.9}, "nuclear_stopping": {"Al on As": {"energy_in_the_laboratory_eV": 1360, "eV_Å²": {"r²SCAN": 490.0, "ZBL": 491.0}}, "As on Al": {"energy_in_the_laboratory_eV": 3777, "eV_Å²": {"r²SCAN": 1360.0, "ZBL": 1360.0}}}}, {"energy_eV": 3000, "area_Å²": {"r²SCAN": 0.426, "LDA": 0.424, "PBE0": 0.425, "ωB97M-V": 0.426, "Hartree–Fock": 0.426, "MP2": 0.426, "CCSD(T)": 0.426, "ZBL": 0.424, "Kr–C": 0.441, "Molière": 0.472}, "formulas'_errors_in_%_of_r²SCAN's_area": {"ZBL": -0.3, "Kr–C": 3.6, "Molière": 10.9}, "nuclear_stopping": {"Al on As": {"energy_in_the_laboratory_eV": 4080, "eV_Å²": {"r²SCAN": 676.0, "ZBL": 674.0}}, "As on Al": {"energy_in_the_laboratory_eV": 11330, "eV_Å²": {"r²SCAN": 1880.0, "ZBL": 1870.0}}}}]}, "electronic_states": {"about": "In r²SCAN. The screening is the energy as a share of the bare nuclei's repulsion. The spin is the excess of electrons with one spin over those with the other, or 2S. Where S² is well over S(S + 1), the determinant mixes several spin states, and its spin needn't be the true ground state's. Other methods' spins are given where their lowest configuration's differs. A dipole is positive if the second atom's end is. The next configuration's energy is over the lowest's, and is given only where one that was run lies within 1 eV. It has to differ in its numbers of σ, π, δ or φ electrons, or of doubly filled orbitals.", "values": [{"distance_Å": 0.2, "screening": 0.265, "electrons": "21 σ, 20 π, 5 δ", "spin": 2, "S²": 2.0, "highest_filled_level_eV": -4.33, "dipole_D": -0.36, "starts_tried": 12}, {"distance_Å": 0.25, "screening": 0.208, "electrons": "21 σ, 20 π, 5 δ", "spin": 2, "S²": 2.0, "highest_filled_level_eV": -3.72, "dipole_D": -0.45, "starts_tried": 16}, {"distance_Å": 0.3, "screening": 0.163, "electrons": "21 σ, 20 π, 5 δ", "spin": 2, "S²": 2.0, "highest_filled_level_eV": -2.28, "dipole_D": 0.57, "spin_in_other_methods": {"LDA": 0, "PBE0": 0, "ωB97M-V": 0, "Hartree–Fock": 0, "MP2": 0, "CCSD(T)": 0}, "next_configuration_eV": 0.12, "starts_tried": 16}, {"distance_Å": 0.35, "screening": 0.129, "electrons": "21 σ, 21 π, 4 δ", "spin": 2, "S²": 2.0, "highest_filled_level_eV": -2.34, "dipole_D": -0.75, "spin_in_other_methods": {"LDA": 0, "ωB97M-V": 0, "MP2": 0, "CCSD(T)": 0}, "next_configuration_eV": 0.25, "starts_tried": 15}, {"distance_Å": 0.4, "screening": 0.103, "electrons": "22 σ, 20 π, 4 δ", "spin": 0, "S²": 0.0, "highest_filled_level_eV": -3.13, "dipole_D": 1.11, "next_configuration_eV": 0.59, "starts_tried": 12}, {"distance_Å": 0.45, "screening": 0.084, "electrons": "22 σ, 20 π, 4 δ", "spin": 0, "S²": 0.0, "highest_filled_level_eV": -3.64, "dipole_D": 1.71, "starts_tried": 12}, {"distance_Å": 0.5, "screening": 0.0698, "electrons": "22 σ, 20 π, 4 δ", "spin": 0, "S²": 0.0, "highest_filled_level_eV": -4.75, "dipole_D": 2.18, "starts_tried": 5}, {"distance_Å": 0.6, "screening": 0.0486, "electrons": "22 σ, 20 π, 4 δ", "spin": 0, "S²": 0.0, "highest_filled_level_eV": -6.59, "dipole_D": 1.39, "starts_tried": 5}, {"distance_Å": 0.7, "screening": 0.0326, "electrons": "22 σ, 20 π, 4 δ", "spin": 0, "S²": 0.0, "highest_filled_level_eV": -6.74, "dipole_D": 0.55, "starts_tried": 5}, {"distance_Å": 0.8, "screening": 0.0221, "electrons": "22 σ, 20 π, 4 δ", "spin": 0, "S²": 0.0, "highest_filled_level_eV": -6.88, "dipole_D": 0.04, "starts_tried": 5}, {"distance_Å": 0.9, "screening": 0.0154, "electrons": "22 σ, 20 π, 4 δ", "spin": 0, "S²": 0.0, "highest_filled_level_eV": -6.95, "dipole_D": -0.31, "starts_tried": 5}, {"distance_Å": 1.0, "screening": 0.0111, "electrons": "22 σ, 20 π, 4 δ", "spin": 0, "S²": 0.0, "highest_filled_level_eV": -6.97, "dipole_D": -0.57, "starts_tried": 5}, {"distance_Å": 1.1, "screening": 0.00808, "electrons": "22 σ, 20 π, 4 δ", "spin": 0, "S²": 0.0, "highest_filled_level_eV": -7.0, "dipole_D": -0.83, "starts_tried": 5}, {"distance_Å": 1.2, "screening": 0.0059, "electrons": "22 σ, 20 π, 4 δ", "spin": 0, "S²": 0.0, "highest_filled_level_eV": -7.06, "dipole_D": -1.14, "starts_tried": 5}, {"distance_Å": 1.3, "screening": 0.00423, "electrons": "22 σ, 20 π, 4 δ", "spin": 0, "S²": 0.0, "highest_filled_level_eV": -7.03, "dipole_D": -1.53, "starts_tried": 6}, {"distance_Å": 1.4, "screening": 0.00292, "electrons": "22 σ, 20 π, 4 δ", "spin": 0, "S²": 0.0, "highest_filled_level_eV": -6.68, "dipole_D": -1.93, "starts_tried": 8}, {"distance_Å": 1.5, "screening": 0.00189, "electrons": "22 σ, 20 π, 4 δ", "spin": 0, "S²": 0.0, "highest_filled_level_eV": -6.37, "dipole_D": -2.31, "starts_tried": 8}, {"distance_Å": 1.6, "screening": 0.0011, "electrons": "22 σ, 20 π, 4 δ", "spin": 0, "S²": 0.0, "highest_filled_level_eV": -6.1, "dipole_D": -2.63, "starts_tried": 8}, {"distance_Å": 1.8, "screening": 8.72e-05, "electrons": "22 σ, 20 π, 4 δ", "spin": 0, "S²": 0.0, "highest_filled_level_eV": -5.67, "dipole_D": -3.09, "spin_in_other_methods": {"Hartree–Fock": 2}, "next_configuration_eV": 0.32, "starts_tried": 13}, {"distance_Å": 2.0, "screening": -0.000486, "electrons": "23 σ, 19 π, 4 δ", "spin": 2, "S²": 2.01, "highest_filled_level_eV": -5.44, "dipole_D": -1.78, "spin_in_other_methods": {"LDA": 0, "MP2": 0}, "next_configuration_eV": 0.36, "starts_tried": 16}, {"distance_Å": 2.2, "screening": -0.000777, "electrons": "23 σ, 19 π, 4 δ", "spin": 2, "S²": 2.01, "highest_filled_level_eV": -5.1, "dipole_D": -2.07, "next_configuration_eV": 0.58, "starts_tried": 17}]}, "convergence_with_the_basis": [{"distance_Å": 0.3, "r²SCAN_eV": {"double_zeta": 3402.6, "triple_zeta": 3358.9, "quadruple_zeta": 3355.7}, "triple_over_quadruple_in_%": 0.1}, {"distance_Å": 0.7, "r²SCAN_eV": {"double_zeta": 289.5, "triple_zeta": 288.0, "quadruple_zeta": 287.8}, "triple_over_quadruple_in_%": 0.1}, {"distance_Å": 1.2, "r²SCAN_eV": {"double_zeta": 30.56, "triple_zeta": 30.39, "quadruple_zeta": 30.33}, "triple_over_quadruple_in_%": 0.2}, {"distance_Å": 1.6, "r²SCAN_eV": {"double_zeta": 4.267, "triple_zeta": 4.244, "quadruple_zeta": 4.229}, "triple_over_quadruple_in_%": 0.4}], "against_VASP": {"about": "How close VASP's PAW files can come. These are other runs than those above: r²SCAN without spin and with Fermi smearing of 0.3 eV, for the pair and its atoms, so that both codes treat spin and occupations alike. The values are free energies. VASP had its PBE-made files, a cubic box of 11 Å and the stated cutoff. Its error is against PySCF with all electrons, and includes those of its frozen cores, its overlapping spheres, its cutoff and its box, and that of PySCF's basis. The box's reached 3.5% in tests with Cs, at 3 eV. VASP's error is given as a percentage only where the all-electron repulsion is over 3 eV. A null is a run that didn't converge or finish, as VASP's may not where its spheres overlap far.", "values": [{"distance_Å": 0.8, "all_electrons_eV": 169.9, "VASP_eV": {"Al and As at 400 eV": 99.33, "Al and As_d at 400 eV": 87.65, "Al_sv_GW and As_sv_GW at 900 eV": null}, "error_in_%": {"Al and As at 400 eV": -41.5, "Al and As_d at 400 eV": -48.4}}, {"distance_Å": 0.9, "all_electrons_eV": 105.1, "VASP_eV": {"Al and As at 400 eV": 73.94, "Al and As_d at 400 eV": 63.59, "Al_sv_GW and As_sv_GW at 900 eV": null}, "error_in_%": {"Al and As at 400 eV": -29.6, "Al and As_d at 400 eV": -39.5}}, {"distance_Å": 1.0, "all_electrons_eV": 67.64, "VASP_eV": {"Al and As at 400 eV": 54.69, "Al and As_d at 400 eV": 48.11, "Al_sv_GW and As_sv_GW at 900 eV": 41.54}, "error_in_%": {"Al and As at 400 eV": -19.1, "Al and As_d at 400 eV": -28.9, "Al_sv_GW and As_sv_GW at 900 eV": -38.6}}, {"distance_Å": 1.1, "all_electrons_eV": 44.64, "VASP_eV": {"Al and As at 400 eV": 39.71, "Al and As_d at 400 eV": 36.68, "Al_sv_GW and As_sv_GW at 900 eV": 36.72}, "error_in_%": {"Al and As at 400 eV": -11.1, "Al and As_d at 400 eV": -17.8, "Al_sv_GW and As_sv_GW at 900 eV": -17.8}}, {"distance_Å": 1.2, "all_electrons_eV": 29.64, "VASP_eV": {"Al and As at 400 eV": 27.91, "Al and As_d at 400 eV": 27.17, "Al_sv_GW and As_sv_GW at 900 eV": 28.52}, "error_in_%": {"Al and As at 400 eV": -5.8, "Al and As_d at 400 eV": -8.3, "Al_sv_GW and As_sv_GW at 900 eV": -3.8}}, {"distance_Å": 1.3, "all_electrons_eV": 19.35, "VASP_eV": {"Al and As at 400 eV": 18.75, "Al and As_d at 400 eV": 19.01, "Al_sv_GW and As_sv_GW at 900 eV": null}, "error_in_%": {"Al and As at 400 eV": -3.1, "Al and As_d at 400 eV": -1.8}}, {"distance_Å": 1.4, "all_electrons_eV": 12.12, "VASP_eV": {"Al and As at 400 eV": 11.88, "Al and As_d at 400 eV": 12.32, "Al_sv_GW and As_sv_GW at 900 eV": 12.28}, "error_in_%": {"Al and As at 400 eV": -2.0, "Al and As_d at 400 eV": 1.7, "Al_sv_GW and As_sv_GW at 900 eV": 1.3}}, {"distance_Å": 1.5, "all_electrons_eV": 7.002, "VASP_eV": {"Al and As at 400 eV": 6.892, "Al and As_d at 400 eV": 7.192, "Al_sv_GW and As_sv_GW at 900 eV": null}, "error_in_%": {"Al and As at 400 eV": -1.6, "Al and As_d at 400 eV": 2.7}}, {"distance_Å": 1.6, "all_electrons_eV": 3.41, "VASP_eV": {"Al and As at 400 eV": 3.362, "Al and As_d at 400 eV": 3.49, "Al_sv_GW and As_sv_GW at 900 eV": 3.439}, "error_in_%": {"Al and As at 400 eV": -1.4, "Al and As_d at 400 eV": 2.3, "Al_sv_GW and As_sv_GW at 900 eV": 0.9}}, {"distance_Å": 1.8, "all_electrons_eV": -0.756, "VASP_eV": {"Al and As at 400 eV": -0.759, "Al and As_d at 400 eV": -0.766, "Al_sv_GW and As_sv_GW at 900 eV": -0.748}}, {"distance_Å": 2.0, "all_electrons_eV": -2.548, "VASP_eV": {"Al and As at 400 eV": -2.549, "Al and As_d at 400 eV": -2.555, "Al_sv_GW and As_sv_GW at 900 eV": -2.543}}]}, "run_times": ["a free atom's levels in PySCF, in r²SCAN and then Hartree–Fock, to choose its frozen core, 2 runs (1 atoms): 2 to 3 s each on 16 vCPUs (AMD EPYC, Intel Xeon).", "all-electron runs of a free atom in PySCF: a search of its configurations in r²SCAN, and then LDA, PBE0, ωB97M-V, Hartree–Fock, MP2 and CCSD(T), 2 runs (1 atoms): 10 to 35 s each on 16 vCPUs (AMD EPYC).", "all-electron runs of the pair at each distance in PySCF: a search of its configurations in r²SCAN, and then LDA, PBE0, ωB97M-V, Hartree–Fock, MP2 and CCSD(T) (2 atoms): 1,626 s on 32 vCPUs (Intel Xeon).", "a search of the pair's configurations, in all-electron Hartree–Fock in PySCF (2 atoms): 295 s on 16 vCPUs (AMD EPYC).", "all-electron r²SCAN single points without spin in PySCF, of the pair and its atoms (2 atoms): 54 s on 16 vCPUs (AMD EPYC)."]}